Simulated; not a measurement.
{"formula": "SrCaAg2F6", "space_group": "P2_1/c", "property": "orbital make-up of the electronic states", "method": {"name": "r²SCAN, with Löwdin's projections of the states", "program": "our DFT code", "known_error": "In our tests on 61 crystals, our DFT code and VASP agreed within 0.05 eV on a centre and 1 point on a share nine times in ten, but another choice of orbitals often changes a share by 10 to 60% of itself, and typically moves a centre by 0.1 eV, or by 0.3 for an early metal's d and 0.7 for a metal's p."}, "notes": ["Our DFT code projects the states on free atoms' orbitals, made orthogonal by Löwdin's method, and our own script averages over energy, so counts and shares are approximate.", "A shell's centre is the mean energy of the middle 80% of its filled states, over all its element's atoms, and its marks are the means around their 10% and 90% points. Its count includes its share of the bonds, so a formally empty shell has one too.", "What a shell has below the lowest energy that is counted, as in the 2s bands of N, O and F, is left out, so its count can be short.", "Energies are from the valence-band top, and states are counted down to −12 eV. A shell may have gaps between its marks, so its centre is a mean and needn't be a level. Weight in a distant band can pull a mark far out, and the centre too.", "The shares of the highest filled and the lowest empty state are means over any states that are degenerate with them. Those within 0.3 eV can differ, since a flatter band nearby can outweigh that state.", "The empty d shells of Sr and Ca are projected on for the shares, and not for the counts.", "The d shells of Sr and Ca are wide enough to take in part of the neighbours' states, so their weight in the filled states can be too high.", "The remaining notes are on the crystal's structure and ground state.", "r²SCAN puts Cu's and Ag's filled d levels too high, so such a compound's gap is typically 1 to 2 eV too narrow, and can close."], "caution": "Some of these results are doubtful; see the notes after them.", "values": {"filled_shells": {"Ag 4d": {"electrons_per_atom": 9.9, "centre_eV": -0.82, "lower_mark_eV": -2.7, "upper_mark_eV": -0.2}, "F 2p": {"electrons_per_atom": 5.8, "centre_eV": -3.29, "lower_mark_eV": -4.0, "upper_mark_eV": -2.0}}, "shares_within_0.3_eV_of_the_valence_band_top_percent": {"Ag 4d": 77, "F 2p": 21, "the rest": 1}, "shares_within_0.3_eV_of_the_conduction_band_bottom_percent": {"F 2p": 4, "Ag 4d": 1, "the rest": 95}, "shares_of_the_highest_filled_state_percent": {"Ag 4d": 74, "F 2p": 24, "the rest": 1}, "shares_of_the_lowest_empty_state_percent": {"F 2p": 2, "Ag 4d": 1, "the rest": 96}}, "structure": {"cell": {"a": 5.97, "b": 6.201, "c": 10.456, "beta": 124.26}, "sites": [["Ag", "4e", 0.2695, 0.0609, 0.7504], ["Sr", "2a", 0, 0, 0], ["Ca", "2d", 0.5, 0, 0.5], ["F", "4e", 0.1291, 0.0834, 0.2608], ["F", "4e", 0.262, 0.6778, 0.0709], ["F", "4e", 0.4051, 0.1957, 0.0765]], "relaxed_in": "r²SCAN", "starting_structure": "a calculated one from the Alexandria database"}, "ground_state": {"method": "r²SCAN", "program": "our DFT code", "energy_above_hull_meV_per_atom": 94, "magnetic_order": "none"}, "notes_on_the_results": {"notes": ["The rest of the states lies in shells that aren't named, such as most elements' outer s, or in no orbital, as between the atoms. At the conduction-band bottom it is so large that the named shells are a poor description. Most metals' empty p shells aren't projected on, so their neighbours' counts and shares take in part of that weight."]}, "run_times": {"this_property": ["Our DFT code, r²SCAN single point with density of states, 2 runs (20 atoms, 60 k-points, 630-point k-mesh for the density of states): 43 to 46 s each on 16 vCPUs (AMD EPYC).", "Of these, the runs added for the analysis of the shells (methods run: r²SCAN) used 11 vCPU-minutes.", "Of these, the runs added for the analysis of the band edges (methods run: r²SCAN) used 12 vCPU-minutes.", "A calculation may also rest on runs that weren't added for it."]}}